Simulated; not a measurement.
{"formula": "PO2F", "space_group": "P2_12_12_1", "property": "relaxed structure and formation energy", "method": {"name": "r²SCAN+rVV10", "program": "dft", "known_error": "On crystals of molecules or chains in our tests, it missed measured formation enthalpies by 0.07 eV per atom and volumes by 3% on average. Its competing phases and elements may have used any of our builds. Put on one zero, their energies agreed within 0.13 meV per atom in nine of ten, but about one magnetic run in fifty ended in another state."}, "notes": ["The hull is built from a list of measured and predicted phases of these elements, in the same method. Most of those were relaxed by a learned potential and then loosely by DFT, which in a few left the potential's cell as it was.", "A label such as O1 counts that element's sites, in the structure's order.", "The formation energy is relative to black P (measured enthalpies usually start from red P or else from white P, which lies higher), O₂ molecules and F₂ molecules.", "Our list of phases has no other structure of this formula, so none was compared.", "The gap in r²SCAN+rVV10 is typically 20 to 30% too narrow, by our tests."], "caution": "Some of these results are doubtful; see the notes after them.", "values": {"formation_energy_eV_per_atom": -2.36, "energy_above_hull_meV_per_atom": 15, "cohesive_energy_eV_per_atom": 4.89, "band_gap_eV": 6.43, "gap_is_direct": false, "least_direct_gap_eV": 6.5, "density_g_per_cm3": 2.8, "volume_Å3_per_atom": 12.14, "magnetic_order": "none", "dimensions_of_bonding": 1, "is_polar": false, "nearest_neighbours_Å": {"P–O": 1.44, "P–F": 1.52}, "neighbours": {"P": "3 O (1 at 1.44 and 2 at 1.58 Å) and 1 F at 1.52 Å", "O1": "2 P at 1.58 Å (140° apart)", "O2": "1 P at 1.44 Å", "F": "1 P at 1.52 Å"}, "lowest_mixture_of_other_formulas": [{"formula": "P2O5", "space_group": "Pnma", "share_of_atoms": 0.583, "formation_energy_eV_per_atom": -2.163, "structure_is_from": "the Materials Project"}, {"formula": "POF3", "space_group": "P-3m1", "share_of_atoms": 0.417, "formation_energy_eV_per_atom": -2.673, "structure_is_from": "Alexandria"}], "energy_above_that_mixture_meV_per_atom": 15}, "structure": {"cell": {"a": 4.597, "b": 4.745, "c": 8.902}, "sites": [["P", "4a", 0.3104, 0.1588, 0.0941], ["O", "4a", 0.134, 0.2812, 0.9558], ["O", "4a", 0.2365, 0.2608, 0.2421], ["F", "4a", 0.2192, 0.158, 0.5698]], "relaxed_in": "r²SCAN+rVV10", "before_relaxation": {"source": "a calculated one from the Open Quantum Materials Database", "space_group": "P2_12_12_1", "cell": {"a": 4.736, "b": 4.828, "c": 7.877}, "sites": [["P", "4a", 0.2483, 0.1716, 0.1079], ["O", "4a", 0.0306, 0.1813, 0.9561], ["O", "4a", 0.1604, 0.2865, 0.2693], ["F", "4a", 0.1644, 0.1345, 0.5992]]}}, "notes_on_the_results": {"notes": ["DFT reaches this structure both by itself and after a learned potential has taken the relaxation's first steps. No distortion of lower symmetry was looked for, except any that an order of spins or orbitals brings, so the crystal may be unstable against one.", "The crystal's relaxation moved far from the starting structure.", "Through its 3 O and 1 F, P shares corners with 2 P (P–O–P 140°).", "The strongest bonds, judged by their lengths, form chains, and the shortest contact between those is F–F at 2.76 Å.", "No moments survive from a start with parallel spins.", "The band gap is indirect, from the zone-boundary point k = (0.5, 0.5, 0) to Γ. The least direct gap lies at Γ. Here k is in the reciprocal axes of the conventional cell."]}, "run_times": {"relaxation_and_ground_state": ["The learned potential PET-MAD, first guess at the structure, which DFT may not use (16 atoms): 22 s on 4 vCPUs (AMD EPYC).", "r²SCAN+rVV10 single point, 2 runs (16 atoms, spin-polarised): 19 s (75 k-points) and 22 s (48 k-points) on 4 vCPUs (AMD EPYC).", "r²SCAN+rVV10 relaxation, 2 runs (16 atoms): 10 s (192 k-points, 2 steps) and 14 s (48 k-points, 12 steps) on 16 vCPUs (AMD EPYC).", "r²SCAN+rVV10 relaxation, 2 runs (16 atoms, 36 k-points): 23 s (8 steps) and 26 s (10 steps) on 4 vCPUs (AMD EPYC).", "r²SCAN+rVV10 single point with band energies (16 atoms, 48 k-points, bands at 84 k-points): 10 s on 16 vCPUs (AMD EPYC).", "r²SCAN+rVV10 single point with band energies (16 atoms, 48 k-points, bands at 19 k-points): 13 s on 4 vCPUs (AMD EPYC).", "Together these used 17 vCPU-minutes."]}}